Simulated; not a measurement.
{"material": "amorphous Si₃₉Mg₂₈La₁₇Al₁₆ oxide", "family": "silicate, aluminate and oxynitride glasses", "design": {"Al": 16, "Mg": 28, "Sr": 0, "La": 17, "Y": 0, "Sc": 0, "Ta": 0, "Ti": 0, "nitrogen": 0}, "nominal_atomic_percent": {"Si": 15.26, "Mg": 10.96, "La": 6.65, "Al": 6.26, "O": 60.86}, "method": "A learned potential (a NEP fitted to r²SCAN) cooled 16 melts of about 401 atoms from 3702 K at 7 K/ps in LAMMPS. Anions were kept from pairing in the melts, and any percentage of N in the name is of the anions. The densities and neighbours are the potential's, at 300 K, over the 16 that stayed amorphous. The mean coordination counts the anions around a cation, which lie within 2.4 Å of Al, 3.2 Å of La, 2.7 Å of Mg and 2.1 Å of Si. The neighbours are counted in the same way. The rest are means over small cells, which the potential quenched faster. r²SCAN in the DFT code relaxed the atoms without spin, in a cell whose volume the potential had set, and HSE06 was run on the result. A gap lies between a cell's highest filled and lowest empty levels at Γ, so tail and defect states count. The formation energy is from the elements' crystals and O₂ and N₂ molecules, with no correction. The quench is many orders of magnitude faster than any real melt's, and the glass has no hydrogen or pores, so a deposited film may be denser or lighter. This composition may crystallise or unmix when it is really melted.", "check_against_measurements": {"summary": "This method's density was compared with 56 measurements on bulk silicate, aluminate and oxynitride glasses, of which 23 were new after the potential's last refit. It was 4% low on average and 11% low at worst, in the only glass with Ta, and a change between two glasses was off by 3.7% (root mean square). Only one glass had Ti, and every one with nitrogen also had Mg, Sr, Sc, Y or La. The number density is the same quantity over the known mean mass, so it has the same errors. No deposited film was compared, and nor was any gap, formation energy or coordination number.", "properties": {"density": {"bar": "met", "least_change_taken_as_resolved": "8%"}, "number density": {"bar": "met", "least_change_taken_as_resolved": "8%"}}}, "density_g_per_cm3": {"mean": 3.445, "standard_error": 0.009}, "atoms_per_nm3": {"mean": 75.109, "standard_error": 0.197}, "mean_coordination": {"mean": 4.818, "standard_error": 0.011}, "formation_energy_ev_per_atom": {"mean": -3.118, "standard_error": 0.004}, "r2scan_gap_ev": {"mean": 4.504, "standard_error": 0.078}, "hse06_gap_ev": {"mean": 5.614, "standard_error": 0.081}, "each_glass_density_g_per_cm3": [3.46, 3.461, 3.408, 3.45, 3.398, 3.451, 3.384, 3.464, 3.401, 3.471, 3.476, 3.483, 3.442, 3.502, 3.412, 3.46], "neighbours": {"Al": {"O": {"number": 4.145, "distance_angstrom": 1.784}}, "La": {"O": {"number": 7.23, "distance_angstrom": 2.577}}, "Mg": {"O": {"number": 4.873, "distance_angstrom": 2.09}}, "Si": {"O": {"number": 4.002, "distance_angstrom": 1.636}}}, "small_cells": {"asked": 6, "relaxed": 6, "with_hse06": 6, "whose_relaxation_ended_early": 0, "with_crystalline_order": 0}, "run_times": ["a learned potential's quench at 7 K/ps in LAMMPS, 4 melts to a run, 4 runs (401 atoms): 3,106 to 3,146 s each on 4 vCPUs (Intel Xeon).", "a learned potential's quench of 6 small cells in LAMMPS (79 atoms): 165 s on 4 vCPUs (Intel Xeon).", "r²SCAN relaxation, 6 runs (77 to 79 atoms): 24 to 43 s each on 16 vCPUs (AMD EPYC, Intel Xeon).", "r²SCAN single point, 6 runs (77 to 79 atoms): 5 to 9 s each on 16 vCPUs (AMD EPYC, Intel Xeon).", "HSE06 single point, 6 runs (77 to 79 atoms): 11 to 27 s each on 16 vCPUs (AMD EPYC, Intel Xeon)."]}